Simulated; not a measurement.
{"material": "amorphous Sn₅₆In₂₄Si₁₂W₈ oxide", "nominal_atomic_percent": {"In": 8.11, "O": 66.22, "Si": 4.05, "Sn": 18.92, "W": 2.7}, "how_its_cells_were_made": "The learned potential PET-MAD-S 1.6 cooled 6 melts of about 100 atoms (starting temperature 3200 to 3800 K) at 69 to 83 K/ps, with its pressure corrected to DFT's, to 45% of their starting temperature, and then to 300 K in a few ps. VASP, in r²SCAN+rVV10 without spin, then relaxed each glass's atoms and volume at 0 K. Springs kept the hot anions from pairing. So fast a quench leaves more disorder than a real glass has, and the composition may really crystallise or unmix.", "cell": "Number 1 of 6. One cell's values scatter about the glass's.", "atoms_in_the_cell": {"In": 8, "O": 67, "Si": 4, "Sn": 19, "W": 3}, "structure": {"method": "A learned potential's quench, last relaxed in r²SCAN+rVV10 by our DFT code.", "cubic_cell_side_angstrom": 11.157, "positions_angstrom": {"In": [[8.21, 9.89, 3.01], [2.0, 7.82, 8.43], [2.5, 4.91, 4.13], [9.71, 8.57, 9.29], [7.7, 10.38, 10.86], [8.56, 6.9, 1.15], [5.05, 1.35, 2.99], [3.83, 2.32, 9.14]], "O": [[3.78, 5.19, 10.52], [1.36, 0.15, 3.27], [2.54, 10.95, 6.24], [6.45, 0.98, 6.34], [11.1, 4.22, 6.17], [4.33, 0.59, 8.19], [7.26, 3.44, 9.58], [4.86, 6.59, 6.57], [1.48, 2.95, 4.32], [0.73, 0.96, 9.19], [4.06, 1.27, 4.84], [8.46, 10.48, 5.08], [5.09, 2.71, 10.84], [6.85, 9.51, 1.49], [9.37, 1.48, 3.69], [2.3, 9.86, 8.61], [0.3, 1.28, 5.99], [6.86, 6.0, 0.0], [6.47, 4.3, 6.24], [9.69, 7.52, 5.44], [4.98, 4.49, 2.05], [2.45, 2.51, 10.67], [6.67, 0.18, 3.47], [3.96, 10.66, 2.37], [8.53, 5.14, 7.49], [9.31, 6.34, 9.79], [5.28, 9.49, 7.43], [4.4, 9.46, 4.95], [3.38, 2.04, 1.95], [5.88, 9.31, 10.26], [0.41, 7.79, 9.79], [9.1, 8.68, 0.25], [1.82, 8.78, 3.53], [10.49, 9.61, 2.6], [3.67, 6.79, 4.09], [8.49, 5.04, 2.06], [4.27, 4.09, 4.87], [2.13, 2.74, 7.66], [2.6, 5.06, 6.44], [7.03, 7.65, 5.38], [0.63, 5.75, 3.91], [4.45, 7.66, 1.06], [3.85, 10.87, 10.97], [8.94, 0.11, 1.38], [8.28, 8.72, 7.71], [7.33, 2.57, 1.09], [0.12, 9.9, 5.12], [6.58, 2.78, 3.75], [2.33, 4.73, 2.06], [8.74, 2.99, 5.73], [9.64, 2.68, 10.96], [8.31, 7.69, 3.16], [10.5, 3.44, 2.75], [0.65, 4.33, 0.18], [6.84, 0.91, 10.18], [0.38, 1.17, 0.92], [1.41, 5.8, 8.55], [6.32, 6.63, 8.76], [3.87, 7.89, 9.32], [0.02, 3.9, 8.89], [9.7, 10.59, 9.99], [10.69, 6.5, 0.97], [4.52, 3.92, 7.99], [10.87, 9.58, 7.67], [1.4, 9.88, 0.73], [2.26, 7.93, 6.3], [8.33, 5.4, 4.8]], "Si": [[6.7, 2.4, 10.69], [8.37, 7.04, 4.66], [8.09, 4.46, 6.11], [0.57, 9.87, 3.6]], "Sn": [[7.71, 5.29, 9.33], [5.0, 6.73, 10.56], [6.45, 7.9, 7.23], [4.94, 9.53, 1.05], [6.83, 4.15, 2.32], [2.06, 1.16, 4.86], [4.75, 11.13, 6.27], [2.4, 0.38, 1.22], [0.06, 5.84, 10.19], [10.62, 2.8, 4.75], [0.37, 2.48, 10.37], [9.48, 2.04, 1.64], [7.63, 1.31, 4.82], [0.33, 5.09, 2.1], [9.63, 9.34, 6.15], [1.03, 11.1, 7.6], [10.64, 10.27, 0.6], [4.25, 9.95, 9.2], [3.57, 3.8, 0.79]], "W": [[1.21, 4.25, 7.43], [3.07, 8.28, 4.77], [4.71, 4.8, 6.45]]}}, "density": {"method": "The volume that VASP's r²SCAN+rVV10 gave after the learned potential's quench.", "known_error": "It was 4% from the measured density (root mean square) in 45 oxide glasses and dense films.", "g_per_cm3": 5.87}, "thermal_conductivity": {"method": "Calculated by the harmonic theory of Allen and Feldman, in r²SCAN+rVV10 without spin, by our plane-wave PAW DFT code. That relaxed the cell's atoms again at its volume, to 0.003 eV/Å, and found its force constants by perturbation theory, at 500 eV and Γ. They were interpolated to 4×4×4 wavevectors, with the long-ranged forces of the Born charges. A mode's diffusivity sums its couplings to the others by the heat flux, and we gave that sum's delta function a Gaussian's standard deviation of 1.1 meV, which is four spacings of the lower half of the modes. The modes have Bose–Einstein statistics, and the structure is frozen at every temperature. Anharmonicity, the long free paths of sound waves, any electrons' heat and a film's interfaces are left out.", "known_error": "It usually reads low, and it failed its check on films. For about 55 bulk oxide glasses at room temperature, it gave a median 0.8 of the measured value, and 0.65 to 1.1 for eight in ten. About a quarter of those were measured as diffusivities, which we multiplied by our own heat capacities. For 19 oxide and nitride films the median was 0.8 too, but that range was 0.5 to 1.6, and it predicted the changes between one laboratory's films no better than assuming none. In–Zn and In–Ga–Zn oxides read 0.45 to 0.75, and no oxide of Hf or Zr could be checked. Other temperatures are nearly unchecked, and the cold values can be much lower still, as Si₃N₄'s was at 100 K.", "at_300_k_w_per_m_k": 0.613, "along_x_y_and_z_at_300_k_w_per_m_k": [0.648, 0.597, 0.593], "by_temperature_w_per_m_k": {"100 K": 0.365, "150 K": 0.467, "200 K": 0.534, "250 K": 0.58, "300 K": 0.613, "400 K": 0.653, "500 K": 0.675, "600 K": 0.689}}, "dielectric_response": {"method": "Perturbation theory in r²SCAN+rVV10 by our DFT code, on a shifted 2×2×2 mesh, with the ions' part from the harmonic modes at Γ. One soft mode can dominate that part in a cell.", "known_error": "These weren't themselves checked against measurements. In 356 oxide cells both constants were a median 2% above those of a method in VASP, whose static constant erred by about 25% against measured oxides. That one was 1.6 to 1.8 times too high for five of nine films with much La or Zr, and only 0.4 to 0.6 of the four highest measured constants, those of Nb₂O₅, SrTa₂O₆, LaLuO₃ and a bismuth borate.", "electronic_dielectric_constant": 3.83, "static_dielectric_constant": 12.2, "mean_born_charges_e": {"In": 3.34, "O": -1.95, "Si": 3.51, "Sn": 3.95, "W": 4.86}}, "run_times": ["r²SCAN+rVV10 relaxation, perturbation theory with a field and Allen–Feldman sums in our DFT code (101 atoms): 747 s on 16 vCPUs (AMD EPYC)."]}